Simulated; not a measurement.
{"formula": "TaMo3", "space_group": "P2_1/m", "property": "relaxed structure and formation energy", "method": {"name": "r²SCAN", "program": "dft", "known_error": "On alloys and other crystals with few anions or none in our tests, it missed measured formation enthalpies by 0.05 eV per atom and volumes by 1.5% on average. Its competing phases and elements may have used any of our builds. Put on one zero, their energies agreed within 0.13 meV per atom in nine of ten, but about one magnetic run in fifty ended in another state."}, "notes": ["A learned potential took the relaxation's first steps, and DFT finished it. No distortion of lower symmetry was looked for, except any that an order of spins or orbitals brings, so the crystal may be unstable against one.", "The values with spin–orbit coupling rest on a further run, with no atom moved. All the others leave it out.", "The hull is built from a list of measured and predicted phases of these elements, in the same method. Most of those were relaxed by a learned potential and then loosely by DFT, which in a few left the potential's cell as it was.", "In our tests the cohesive energies of 22 transition metals missed by 0.4 eV per atom on average, and a compound carries its elements' errors in proportion.", "The states at the Fermi level are averaged over about 0.1 eV.", "A label such as Mo1 counts that element's sites, in the structure's order.", "The formation energy is relative to bcc Ta and bcc Mo."], "structure": {"cell": {"a": 5.286, "b": 4.505, "c": 5.509, "beta": 100.12}, "sites": [["Ta", "2e", 0.123, 0.25, 0.1849], ["Mo", "2e", 0.1283, 0.25, 0.6859], ["Mo", "2e", 0.6176, 0.25, 0.9369], ["Mo", "2e", 0.6311, 0.25, 0.4409]], "relaxed_in": "r²SCAN", "before_relaxation": {"source": "a calculated one from the Alexandria database", "space_group": "P2_1/m", "cell": {"a": 5.305, "b": 4.531, "c": 5.524, "beta": 100.09}, "sites": [["Ta", "2e", 0.1233, 0.25, 0.1856], ["Mo", "2e", 0.1279, 0.25, 0.6861], ["Mo", "2e", 0.6185, 0.25, 0.937], ["Mo", "2e", 0.6303, 0.25, 0.4406]]}}, "values": {"formation_energy_eV_per_atom": -0.133, "energy_above_hull_meV_per_atom": 7, "cohesive_energy_eV_per_atom": 6.35, "band_gap_eV": 0.0, "states_at_fermi_level_per_eV_per_atom": 0.39, "unenhanced_sommerfeld_coefficient_mJ_per_K2_per_mol_of_atoms": 0.93, "density_g_per_cm3": 12.06, "volume_Å3_per_atom": 16.14, "magnetic_order": "none", "formation_energy_with_spin_orbit_eV_per_atom": -0.137, "band_gap_with_spin_orbit_eV": 0.0, "states_at_fermi_level_with_spin_orbit_per_eV_per_atom": 0.39, "dimensions_of_bonding": 3, "is_polar": false, "nearest_neighbours_Å": {"Mo–Mo": 2.71, "Ta–Mo": 2.75}, "neighbours": {"Ta": "12 Mo (8 at 2.75 to 2.81 and 4 at 3.16 to 3.17 Å) and 2 Ta at 3.16 Å", "Mo1": "10 Mo (4 at 2.71 to 2.74 and 6 at 3.18 to 3.24 Å) and 4 Ta (1 at 2.75, 1 at 2.76 and 2 at 2.77 Å)", "Mo2": "10 Mo (5 at 2.71 to 2.76 and 5 at 3.19 to 3.24 Å) and 4 Ta (3 at 2.78 and 1 at 3.16 Å)", "Mo3": "10 Mo (7 at 2.74 to 2.78 and 3 at 3.19 Å) and 4 Ta (1 at 2.81 and 3 at 3.17 Å)"}, "lowest_mixture_of_other_formulas": [{"formula": "TaMo4", "space_group": "I4/mmm", "share_of_atoms": 0.625, "formation_energy_eV_per_atom": -0.115, "structure_is_from": "Alexandria"}, {"formula": "TaMo2", "space_group": "I4/mmm", "share_of_atoms": 0.375, "formation_energy_eV_per_atom": -0.182, "structure_is_from": "OQMD"}], "energy_above_that_mixture_meV_per_atom": 7}, "notes_on_the_results": {"notes": ["Another structure of this formula, one from Alexandria in space group Imma, lies 5 meV per atom below the crystal, which counts as a tie, and has nearly the same volume.", "No lower state came from starting with parallel spins."]}, "run_times": {"relaxation_and_ground_state": ["The learned potential PET-MAD, first guess at the structure, which DFT may not use (8 atoms): 13 s on 4 vCPUs (AMD EPYC).", "r²SCAN single point, 4 runs (8 atoms): from 13 s (72 k-points, spin-polarised) to 23 s (240 k-points, spin-polarised, light settings) on 4 vCPUs (Intel Xeon), summing to 66 s.", "r²SCAN single point (8 atoms, 672 k-points): 14 s on 16 vCPUs (Intel Xeon).", "r²SCAN relaxation, 2 runs (8 atoms): 13 s (280 k-points, 5 steps) and 16 s (672 k-points, 4 steps) on 16 vCPUs (Intel Xeon).", "r²SCAN single point with band energies (8 atoms, 336 k-points, bands at 491 k-points): 13 s on 16 vCPUs (Intel Xeon).", "r²SCAN single point with density of states (8 atoms, 160 k-points, 1,280-point k-mesh for the density of states): 10 s on 16 vCPUs (Intel Xeon).", "r²SCAN+SOC single point with density of states (8 atoms, 160 k-points, 1,280-point k-mesh for the density of states): 36 s on 16 vCPUs (Intel Xeon).", "Together these used 32 vCPU-minutes."]}}